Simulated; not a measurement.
{"property": "capture of carriers at a defect's level", "host": "α-Al₂O₃", "formula": "Al2O3", "space_group": "R-3c", "defect": "C on a site of O next to a vacancy of O", "symbol": "C_O–v_O", "level": "(-1/-2)", "method": "Every value is calculated by DFT, and not measured, in our plane-wave PAW DFT code. Each is under its method's name: the screened hybrid HSE06; DD-r²SCAN, which is r²SCAN with a share of 1/ε∞ = 0.322 of unscreened exact exchange; the middle-range hybrid HISS; or plain r²SCAN, whose gap is too narrow. The cell has 190 sites, on r²SCAN's lattice, with one mean-value k-point and smooth cutoffs centred on 510 eV (HSE06 and HISS) and 540 eV (DD-r²SCAN and r²SCAN). Each charge's start came from a search of many sites, shapes and spins in r²SCAN and HSE06, on an earlier build. HSE06 relaxed those starts. To find two states that a downhill path joins, one charge's structure is then given the other charge and relaxed. Each method relaxed both states at those spins, and followed each along the line through the minima, with closed shells kept unpolarised. Lower electronic states were searched for at both minima's structures, and not at the other points. The points take a looser SCF tolerance than the default, which moved a test's energy by under 0.2 meV. Where the carrier leaves its orbital on the defect, the difference of the two curves is extended as a straight line. Levels have Kumagai and Oba's correction (Phys. Rev. B 89, 195205), and count from that method's own band edges. The ions beyond the cell are added, as a second vibration that a point charge displaces, to the relaxation energies, Huang–Rhys factors, light, barriers and cross-sections. Cross-sections follow Alkauskas, Yan and Van de Walle (Phys. Rev. B 90, 075202), on each method's anharmonic curves. All take HSE06's electron–phonon coupling with the bands within 26 meV of the edge, uncorrected for the cell's charge, and a point charge's Sommerfeld factor at HSE06's harmonic mean mass. That analysis is by our own code. There is no spin–orbit coupling, dispersion term, vibrational entropy or narrowing of the gap by vibrations.", "lab_check": {"result": "This kind missed most of the marks that were set before it was compared with measurements. Only its levels passed. The figures are HSE06's, mostly for Si, Ge and GaN, and no gate oxide or silicon nitride was checked.", "levels": "Passed in HSE06 and DD-r²SCAN, and missed in the other two. 55 of 57 were found, and missed by 0.13 eV on average (10% of the gap), and by up to 0.67. DD-r²SCAN's missed by 0.13, HISS's by 0.18 and r²SCAN's by 0.28. Differences within a host missed by 0.14 eV, which is 90% of their mean size, though those over 0.2 eV had the right sign in 93% of pairs. The only three in oxides (Ga₂O₃ and ZnO) were all about 0.4 eV too shallow (34 to 71% of their depth). HSE06's gaps of GaN and AlN are 8% too narrow, and the other hybrids' 5 to 16% too wide. Oxides' gaps may be further off.", "relaxation_energies": "Missed. 20 were too large by 0.17 eV on average (53% of the measured mean), as an offset and not a factor, and the other hybrids' were larger still. In GaN about 0.07 eV of that comes from how the measured ones are defined. Changes within a host were good to 28%, and those over 0.1 eV had the right sign in 96% of pairs. Ten phonon energies were 37% too low, largely as they leave out the ions beyond the cell.", "light": "Missed. All 16 energies were too low, by 0.45 eV on average (17%; DD-r²SCAN's missed by 12% and HISS's by 11%) and by up to 1.3 in ZnO, though changes over 0.2 eV within a host all had the right sign. Ten widths in GaN were within 11% on average, but their order was unreliable.", "cross_sections": "Missed badly. 30 of 44 got a value. The 16 that release under three times their relaxation energy were off by a median factor of 10, and by up to 10⁵. The other 14 were off by a median factor of about 6,000, and by up to 10¹⁰ or more, nearly all too low, as were all 7 at attractive centres.", "barriers": "Missed. The cross-sections' own had a value for only 11, which missed by 0.02 eV on average, or as much as their size. Of the 16 classical barriers on the curves, 8 were under 0.1 eV, and the rest were 0.12 to 2.3 eV. So a high barrier or a small cross-section here doesn't show that the real capture is slow."}, "known_error": "A random sample, of 69 levels of 25 defects, was repeated in HSE06 in a cell about twice as large, at one k-point. In gaps over 2 eV the levels moved by 0.3% of the gap on average, the relaxation energies by 1.5% of their mean and the barriers by 5% of theirs. In narrower gaps those were 1.3%, 7% and 27%, the last mostly in a few cases. Cross-sections typically moved under twofold, but at worst by over 10⁵ (in Ge). By the later, fuller set of those repeats, about one in nine distances between the minima, and one in seven Huang–Rhys factors, moved by 10% or more. Searching 26 crossings in all coordinates changed their barriers by about 20% of their mean, and lowered 5 by over 0.1 eV. In a small cell, VASP's HSE06 repeated 172 sums of the two relaxation energies to 0.3% of their mean in the wider gaps, and to 0.5% in the narrower. In one more it ended in another electronic state, and was 55% higher. A barrier that rests on an extended curve is rough. Searching 61 defects again, with three times the random moves, found a lower state at 7 of their 183 stable charges (4%).", "definitions": "Q is the mass-weighted distance along the straight line from the higher charge's minimum (x = 0) to the lower's (x = 1). A charge's relaxation energy is its energy at the other's structure above its own minimum. Its phonon energy is from the cell's curvature along Q about that minimum, and its Huang–Rhys factor counts the phonons in its relaxation. A barrier on the curves is the least classical energy at which the two states meet, with the carrier at its band's edge. Tunnelling or a crossing off the line can make a real activation energy far lower, and a repulsive centre's field adds to it. Marcus's is (released − λ)²/4λ, for the mean relaxation energy λ, where the two are within twofold. A capture is inverted if it releases more than the final charge's relaxation energy. Light's energies are vertical ones, between the level and that band's edge. They're given where they lie in the gap and both charges keep the carrier on the defect, and don't show that it glows. A width is at half height, for a Gaussian. It takes one vibration along the line for all those in the cell, and so is narrower than they would give wherever soft and stiff ones both take part. A cross-section is for direct capture by many phonons alone, into one final structure, and is the coefficient over √(3kT/m), with the density-of-states mass. It leaves out capture through excited or hydrogen-like states, other vibrations, Auger capture and light, so a real one can be far larger. The carrier is taken to be in its band, though many oxides trap holes by themselves. A host's atom between the sites, with an empty site beside it, has sometimes just swung aside by about 1 Å, with its bonds whole. A small v is a vacancy.", "notes_with_values_in_HSE06_unless_they_name_another_method": ["Some of these results are doubtful; see the notes after them."], "band_gap_eV": {"HSE06": 8.11, "DD-r²SCAN": 10.15, "HISS": 9.45, "r²SCAN": 7.15}, "level_above_valence_band_eV": {"HSE06": 5.42, "DD-r²SCAN": 6.69, "HISS": 6.17, "r²SCAN": 4.73}, "distance_between_the_minima_u½Å": {"HSE06": 2.1, "DD-r²SCAN": 2.15, "HISS": 2.2, "r²SCAN": 2.05}, "longest_move_of_an_atom_Å": {"HSE06": 0.28, "DD-r²SCAN": 0.29, "HISS": 0.3, "r²SCAN": 0.27}, "part_of_each_relaxation_energy_from_ions_beyond_the_cell_eV": 0.39, "states": [{"charge": -1, "net_spin_μB": 1, "structure_in_HSE06": "One C lies on a 4-fold site of O, with 4 Al at 1.85 to 1.91 Å. A 4-fold site of O is empty, 2.35 Å from the C.", "relaxation_energy_eV": {"HSE06": 1.22, "DD-r²SCAN": 1.32, "HISS": 1.32, "r²SCAN": 1.19}, "phonon_energy_meV": {"HSE06": 45, "DD-r²SCAN": 47, "HISS": 46, "r²SCAN": 45}, "Huang_Rhys_factor": {"HSE06": 22.0, "DD-r²SCAN": 24.0, "HISS": 24.0, "r²SCAN": 21.0}}, {"charge": -2, "net_spin_μB": 0, "structure_in_HSE06": "One C lies on a 4-fold site of O, with 4 Al at 1.84 to 1.88 Å. A 4-fold site of O is empty, 2.43 Å from the C.", "relaxation_energy_eV": {"HSE06": 1.42, "DD-r²SCAN": 1.5, "HISS": 1.55, "r²SCAN": 1.38}, "phonon_energy_meV": {"HSE06": 46, "DD-r²SCAN": 46, "HISS": 46, "r²SCAN": 46}, "Huang_Rhys_factor": {"HSE06": 26.0, "DD-r²SCAN": 28.0, "HISS": 28.0, "r²SCAN": 25.0}}], "electron_capture": {"reaction": "C_O–v_O(-1) + e⁻ → C_O–v_O(-2)", "centre": "repulsive", "energy_released_eV": {"HSE06": 2.69, "DD-r²SCAN": 3.46, "HISS": 3.28, "r²SCAN": 2.42}, "Marcus's_barrier_eV": {"HSE06": 0.36, "DD-r²SCAN": 0.75, "HISS": 0.59, "r²SCAN": 0.25}, "emitted_light_eV": {"HSE06": 1.27, "DD-r²SCAN": 1.96, "HISS": 1.73, "r²SCAN": 1.04}, "its_width_at_0_K_eV": {"HSE06": 0.69, "DD-r²SCAN": 0.7, "HISS": 0.71, "r²SCAN": 0.68}, "absorbed_light_that_frees_the_carrier_eV": {"HSE06": 3.91, "DD-r²SCAN": 4.79, "HISS": 4.6, "r²SCAN": 3.6}, "direct_multiphonon_cross_section_at_300_K_cm²": {"HSE06": 7e-19, "DD-r²SCAN": 6.3e-22, "HISS": 1.1e-20, "r²SCAN": 4.3e-18}, "its_range_among_the_hybrids_in_decades": 3.0, "in_HSE06": {"coupling_eV_per_u½Å": 0.082, "coupling_taken_at": "C_O–v_O(-2)", "Sommerfeld_factor_at_300_K": 0.011, "coefficient_at_300_K_cm³_per_s": 1.3e-11, "cross_section_cm²": {"150 K": 9.3e-20, "450 K": 2.8e-18}, "its_activation_energy_near_300_K_eV": 0.08}}, "hole_capture": {"reaction": "C_O–v_O(-2) + h⁺ → C_O–v_O(-1)", "centre": "attractive", "energy_released_eV": {"HSE06": 5.42, "DD-r²SCAN": 6.69, "HISS": 6.17, "r²SCAN": 4.73}, "barrier_rests_on_an_extended_curve_in": "HSE06, DD-r²SCAN, HISS and r²SCAN", "barrier_on_the_curves_eV": {"HSE06": "over 2.5", "DD-r²SCAN": "over 2.5", "HISS": "over 2.5", "r²SCAN": "over 2.5"}, "Marcus's_barrier_eV": {"HSE06": "over 2.5", "DD-r²SCAN": "over 2.5", "HISS": "over 2.5", "r²SCAN": 2.32}, "emitted_light_eV": {"HSE06": 4.2, "DD-r²SCAN": 5.36, "HISS": 4.85, "r²SCAN": 3.55}, "its_width_at_0_K_eV": {"HSE06": 0.59, "DD-r²SCAN": 0.59, "HISS": 0.58, "r²SCAN": 0.59}, "absorbed_light_that_frees_the_carrier_eV": {"HSE06": 6.84, "DD-r²SCAN": 8.19, "HISS": 7.72, "r²SCAN": 6.11}, "doubts_on_the_cross_section": "In HSE06 the capture releases over three times its relaxation energy, where one vibration gives far too little, and other routes usually take over. An attractive centre often captures much faster through its hydrogen-like states.", "direct_multiphonon_cross_section_at_300_K_cm²": {"HSE06": "under 1e-24", "DD-r²SCAN": "under 1e-24", "HISS": "under 1e-24", "r²SCAN": "under 1e-24"}, "in_HSE06": {"coupling_eV_per_u½Å": 0.0067, "coupling_taken_at": "C_O–v_O(-1)", "Sommerfeld_factor_at_300_K": 31.0}}, "agreement_between_methods": {"the_level_lies": {"in the gap's upper half": "HSE06, DD-r²SCAN, HISS and r²SCAN"}, "the_lower_barrier_on_the_curves_is": {"the electron's": "HSE06, DD-r²SCAN, HISS and r²SCAN"}, "the_electron's_capture_is": {"inverted": "HSE06, DD-r²SCAN, HISS and r²SCAN"}, "the_hole's_capture_is": {"inverted": "HSE06, DD-r²SCAN, HISS and r²SCAN"}, "range_of_λ_among_the_hybrids_as_percent_of_its_mean": 8}, "atoms_in_HSE06": {"orbital_that_takes_the_carrier": "By Löwdin's projections at x = 0.5 and one k-point, which can make like atoms differ, it has 28% on C1 (mostly p), 23% on Al5 (mostly p) and 17% on Al1 (mostly p), and 1% on the half of the atoms that is furthest from the defect.", "bonds_and_near_distances_that_change_most_Å_from_-1_to_-2": ["Al1–Al5 3.272 → 2.826", "Al1–O4 1.989 → 2.302", "Al3–Al1 3.536 → 3.235", "Al5–O3 1.937 → 2.138", "Al4–Al5 3.633 → 3.443", "O1–Al1 1.992 → 2.078", "O2–Al5 1.967 → 2.031", "Al7–O4 1.982 → 1.920", "Al6–C1 1.911 → 1.862"], "shortest_distances_between_a_vacancy's_neighbours_Å": ["Al–Al 2.78 → 2.70 (2.65 in the perfect crystal)", "Al–Al 2.85 → 2.71 (2.79 in the perfect crystal)", "Al–Al 2.92 → 2.78 (2.79 in the perfect crystal)", "Al–Al 3.27 → 2.83 (3.22 in the perfect crystal)", "Al–Al 3.54 → 3.23 (3.50 in the perfect crystal)", "Al–Al 3.63 → 3.44 (3.50 in the perfect crystal)"], "columns": "atom | place at x = 0, in Å from the defect's middle | move to x = 1, in Å | moments at x = 0 and 1, in μB | Bader charges likewise", "nearest_atoms": ["C1 | -1.01 -0.60 0.01 | -0.08 -0.02 0.00 | 0.16 0.00 | -2.97 -3.04", "Al1 | 1.86 -0.79 0.85 | -0.10 0.19 -0.18 | 0.16 0.00 | 2.26 1.91", "Al2 | -0.42 -2.15 -0.82 | -0.03 0.01 0.02 | 0.01 0.00 | 2.54 2.53", "Al3 | -0.52 0.53 -1.41 | 0.03 -0.01 0.05 | 0.05 0.00 | 2.50 2.50", "Al4 | -0.56 0.62 1.37 | -0.01 -0.01 -0.03 | 0.05 0.00 | 2.51 2.51", "Al5 | 1.94 2.00 -0.87 | -0.07 -0.15 0.13 | 0.23 0.00 | 2.15 1.77", "Al6 | -2.75 -0.76 0.78 | -0.04 -0.02 -0.02 | 0.04 0.00 | 2.53 2.52", "O1 | 2.65 0.50 2.15 | 0.03 0.01 0.03 | 0.03 0.00 | -1.74 -1.74", "O2 | 2.66 0.71 -2.18 | 0.03 -0.01 -0.03 | 0.03 0.00 | -1.74 -1.74", "O3 | 2.65 3.24 -2.18 | 0.01 -0.01 0.00 | 0.00 0.00 | -1.73 -1.72", "O4 | 2.67 -2.04 2.17 | 0.02 -0.01 0.03 | 0.00 0.00 | -1.73 -1.72", "Al7 | 1.93 -0.78 3.50 | 0.02 0.00 -0.07 | 0.00 0.00 | 2.58 2.59"]}, "curves_in_HSE06": {"columns": "x | Q in u½Å | the cell's energy in eV above its own minimum, of C_O–v_O(-1) | of C_O–v_O(-2). Brackets mark a point that the curve leaves out, as one charge's electrons are changing their state there or before it, and a dash one that wasn't obtained.", "points": ["-1.32 | -2.76 | 2.658 | (5.865)", "-1.02 | -2.15 | 1.444 | 4.318", "-0.71 | -1.49 | 0.634 | 3.024", "-0.38 | -0.80 | 0.165 | 1.945", "0.00 | 0.00 | 0.000 | 1.027", "0.25 | 0.52 | 0.063 | 0.585", "0.50 | 1.05 | 0.237 | 0.265", "0.75 | 1.57 | 0.502 | 0.068", "1.00 | 2.10 | 0.825 | 0.000", "1.36 | 2.85 | 1.384 | 0.154", "1.71 | 3.58 | (2.132) | 0.624", "2.04 | 4.27 | (3.167) | 1.430", "2.36 | 4.95 | – | 2.638"]}, "host_crystal": {"primitive_cell_Å": ["-4.7596 0.0000 0.0000", "2.3798 -4.1219 0.0000", "-2.3798 1.3740 4.3321"], "supercell_matrix": [[-2, -3, -1], [0, 2, -1], [3, 0, -1]], "nearest_image_Å": 12.7, "means_over_directions_in_r²SCAN": {"optical_permittivity": 3.1, "static_permittivity": 10.1, "mean_longitudinal_optical_phonon_meV": 108}, "masses_of_one_band_and_valley_in_HSE06": {"electron": {"density_of_states": 0.38, "harmonic_mean": 0.38}, "hole": {"density_of_states": 2.1, "harmonic_mean": 0.9}}}, "notes_on_the_results": {"notes_with_values_in_HSE06_unless_they_name_another_method": ["This C_O–v_O(-2) lies 0.18 eV above the lowest that was found at that charge, and so is metastable. The level between the two charges' lowest states is at 5.25 eV from the valence band's edge."]}, "run_times": ["HSE06 relaxation and search for lower electronic states in our DFT code, 4 runs (189 atoms): 20 to 23 s each on one H100.", "HSE06 in our DFT code: both charges' relaxations, the points of both curves, and the searches for lower electronic states (189 atoms): 197 s on one H100.", "HSE06 relaxation of the perfect supercell, and band edges in the primitive cell, in our DFT code (190 atoms): 22 s on one H200.", "HSE06 electron–phonon couplings with the band edges in our DFT code (189 atoms): 100 s on one H100.", "DD-r²SCAN in our DFT code: both charges' relaxations, the points of both curves, and the searches for lower electronic states (189 atoms): 250 s on one H100.", "DD-r²SCAN relaxation of the perfect supercell, and band edges in the primitive cell, in our DFT code (190 atoms): 14 s on one H200.", "HISS in our DFT code: both charges' relaxations, the points of both curves, and the searches for lower electronic states (189 atoms): 203 s on one H100.", "HISS relaxation of the perfect supercell, and band edges in the primitive cell, in our DFT code (190 atoms): 28 s on one H200.", "r²SCAN in our DFT code: both charges' relaxations, the points of both curves, and the searches for lower electronic states (189 atoms): 661 s on 32 vCPUs (AMD EPYC 9755).", "r²SCAN relaxation of the perfect supercell, and band edges in the primitive cell, in our DFT code (190 atoms): 12 s on 32 vCPUs (AMD EPYC)."]}